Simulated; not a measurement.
{"material": "amorphous Tb₀.₆Sc₀.₄O₁.₅ on 4H-SiC", "family": "amorphous insulators on GaN and silicon carbide", "design": {"channel": "4H-SiC", "host": "Tb", "guest": "Sc", "share": 0.4, "nitrogen": 0}, "what": "one periodic stack of partly crystallised Tb₀.₆Sc₀.₄O₁.₅ and 4H-SiC(0001), with two interfaces", "formula": "Sc15Tb23C120H24O69Si120", "method": "Quenched from the melt with the learned potential PET-MAD, and partly relaxed in r²SCAN (our DFT code) with the channel's inner planes held. The barriers use this stack's line-up, HSE06 edges for the channel, and dielectric-dependent PBE0 edges for the vibrating glass. The channel is two mirrored halves, whose backs are capped with hydrogen and face each other across a gap.", "check_against_measurements": {"summary": "Barriers for holes were compared with 18 photoemission values from three groups, mostly of simple oxides on GaN. A change of insulator within one group's values was 0.63 eV off, against 1.03 eV for predicting no change, but among the metal oxides alone it was hardly better than predicting no change. Barriers for electrons failed the same check (1.6 eV off, no better than no change), and oxynitrides, the interface's own dipole and the other properties are unchecked.", "properties": {"barrier for holes": {"bar": "missed, with an error in a change of 0.63 eV, where 0.5 was allowed and predicting no change gives 1.03", "least_change_taken_as_resolved": "0.65 eV"}}, "failed": {"barrier for electrons": "an error in a change of 1.63 eV, against a bar of 0.50 and 1.60 for predicting no change"}}, "known_limit": "Against 12 measured cases on GaN and SiC, ten of this method's conduction edges were within about 0.8 eV, as often high as low. MgO's was about 3 eV too low, and that of an oxide of Al and Ti 1.5 eV too high. So a change in the barrier for electrons between insulators was no better than predicting none. Where our DFT code holds a lanthanide's 4f shell in the core, it uses pslibrary's PAW files with an added f projector. That projector was set by agreement with VASP, so a repeat in VASP isn't wholly independent.", "caveats": ["The learned potential treated Tb as Y. DFT has Tb with its 4f shell in the core, so the edges leave out any 4f levels.", "By our own rule, a cell is partly crystallised if its cations' strongest Bragg peak is over half a perfect crystal's. Glassy ones have 0.15 to 0.4 of it, and some lie between.", "The hybrid's gaps of these glasses can miss those of real films by about 2 eV either way. Silica's is 9.9 eV against a measured 8.9 (Afanas'ev and Stesmans, 2000), and MgO's barriers on GaN are 2.3 eV for holes and 0.1 for electrons, against a measured 1.2 and 2.8 (Supardan and colleagues, 2019)."], "quench_ps": 13.8, "partly_crystallised": true, "strongest_bragg_peak_of_the_cations": 0.589, "barriers_ev": {"electrons": 0.271, "holes": 2.271}, "r2scan_gap_at_one_k_point_ev": 2.407, "largest_force_left_ev_angstrom": 0.093, "structure_from_learned_potential": {"lattice_angstrom": [[9.228, 5.328, 0.0], [-9.228, 5.328, 0.0], [0.0, 0.0, 44.672]], "sites_fractional": [["Si", 0.0007, 0.5041, 0.6131], ["Si", 0.1665, 0.8356, 0.6141], ["Si", 0.9991, 0.0028, 0.6138], ["Si", 0.1701, 0.3365, 0.6145], ["Si", 0.3307, 0.6704, 0.6128], ["Si", 0.3343, 0.1715, 0.6153], ["Si", 0.5004, 0.5029, 0.6133], ["Si", 0.6643, 0.8361, 0.6113], ["Si", 0.5, 0.0034, 0.6154], ["Si", 0.6709, 0.3417, 0.6141], ["Si", 0.8393, 0.6714, 0.614], ["Si", 0.8309, 0.1659, 0.6151], ["C", 0.1654, 0.6696, 0.599], ["C", 0.3336, 0.0038, 0.6008], ["C", 0.1676, 0.1693, 0.6001], ["C", 0.3344, 0.5031, 0.5995], ["C", 0.498, 0.837, 0.5989], ["C", 0.5008, 0.3364, 0.6003], ["C", 0.6687, 0.6684, 0.5999], ["C", 0.8333, 0.0028, 0.5993], ["C", 0.6676, 0.1709, 0.6007], ["C", 0.8355, 0.5043, 0.599], ["C", 0.0017, 0.8377, 0.5995], ["C", 0.0002, 0.3342, 0.601], ["Si", 0.1663, 0.6674, 0.557], ["Si", 0.3334, 0.0008, 0.5579], ["Si", 0.1669, 0.167, 0.5576], ["Si", 0.3334, 0.5003, 0.5572], ["Si", 0.4994, 0.8344, 0.557], ["Si", 0.4998, 0.3335, 0.5575], ["Si", 0.667, 0.6666, 0.5572], ["Si", 0.8336, 0.001, 0.5571], ["Si", 0.6669, 0.1673, 0.5579], ["Si", 0.8335, 0.5006, 0.557], ["Si", 0.0003, 0.834, 0.5573], ["Si", 0.9998, 0.3332, 0.5578], ["C", 0.1667, 0.5, 0.5431], ["C", 0.3333, 0.8333, 0.5431], ["C", 0.1667, 1.0, 0.5431], ["C", 0.3333, 0.3333, 0.5431], ["C", 0.5, 0.6667, 0.5431], ["C", 0.5, 0.1667, 0.5431], ["C", 0.6667, 0.5, 0.5431], ["C", 0.8333, 0.8333, 0.5431], ["C", 0.6667, 1.0, 0.5431], ["C", 0.8333, 0.3333, 0.5431], ["C", 0.0, 0.6667, 0.5431], ["C", 0.0, 0.1667, 0.5431], ["Si", 0.1667, 0.5, 0.5007], ["Si", 0.3333, 0.8333, 0.5007], ["Si", 0.1667, 1.0, 0.5007], ["Si", 0.3333, 0.3333, 0.5007], ["Si", 0.5, 0.6667, 0.5007], ["Si", 0.5, 0.1667, 0.5007], ["Si", 0.6667, 0.5, 0.5007], ["Si", 0.8333, 0.8333, 0.5007], ["Si", 0.6667, 1.0, 0.5007], ["Si", 0.8333, 0.3333, 0.5007], ["Si", 0.0, 0.6667, 0.5007], ["Si", 0.0, 0.1667, 0.5007], ["C", 0.1667, 0.6667, 0.4866], ["C", 0.3333, 0.0, 0.4866], ["C", 0.1667, 0.1667, 0.4866], ["C", 0.3333, 0.5, 0.4866], ["C", 0.5, 0.8333, 0.4866], ["C", 0.5, 0.3333, 0.4866], ["C", 0.6667, 0.6667, 0.4866], ["C", 0.8333, 0.0, 0.4866], ["C", 0.6667, 0.1667, 0.4866], ["C", 0.8333, 0.5, 0.4866], ["C", 0.0, 0.8333, 0.4866], ["C", 0.0, 0.3333, 0.4866], ["Si", 0.1667, 0.6667, 0.4444], ["Si", 0.3333, 0.0, 0.4444], ["Si", 0.1667, 0.1667, 0.4444], ["Si", 0.3333, 0.5, 0.4444], ["Si", 0.5, 0.8333, 0.4444], ["Si", 0.5, 0.3333, 0.4444], ["Si", 0.6667, 0.6667, 0.4444], ["Si", 0.8333, 0.0, 0.4444], ["Si", 0.6667, 0.1667, 0.4444], ["Si", 0.8333, 0.5, 0.4444], ["Si", 0.0, 0.8333, 0.4444], ["Si", 0.0, 0.3333, 0.4444], ["C", 1.0, 0.5, 0.4304], ["C", 0.1667, 0.8333, 0.4304], ["C", 0.0, 0.0, 0.4304], ["C", 0.1667, 0.3333, 0.4304], ["C", 0.3333, 0.6667, 0.4304], ["C", 0.3333, 0.1667, 0.4304], ["C", 0.5, 0.5, 0.4304], ["C", 0.6667, 0.8333, 0.4304], ["C", 0.5, 1.0, 0.4304], ["C", 0.6667, 0.3333, 0.4304], ["C", 0.8333, 0.6667, 0.4304], ["C", 0.8333, 0.1667, 0.4304], ["Si", 1.0, 0.5, 0.388], ["Si", 0.1667, 0.8333, 0.388], ["Si", 0.0, 0.0, 0.388], ["Si", 0.1667, 0.3333, 0.388], ["Si", 0.3333, 0.6667, 0.388], ["Si", 0.3333, 0.1667, 0.388], ["Si", 0.5, 0.5, 0.388], ["Si", 0.6667, 0.8333, 0.388], ["Si", 0.5, 1.0, 0.388], ["Si", 0.6667, 0.3333, 0.388], ["Si", 0.8333, 0.6667, 0.388], ["Si", 0.8333, 0.1667, 0.388], ["C", 0.1667, 0.6667, 0.3739], ["C", 0.3333, 0.0, 0.3739], ["C", 0.1667, 0.1667, 0.3739], ["C", 0.3333, 0.5, 0.3739], ["C", 0.5, 0.8333, 0.3739], ["C", 0.5, 0.3333, 0.3739], ["C", 0.6667, 0.6667, 0.3739], ["C", 0.8333, 0.0, 0.3739], ["C", 0.6667, 0.1667, 0.3739], ["C", 0.8333, 0.5, 0.3739], ["C", 0.0, 0.8333, 0.3739], ["C", 0.0, 0.3333, 0.3739], ["H", 0.1667, 0.6667, 0.3499], ["H", 0.3333, 0.0, 0.3499], ["H", 0.1667, 0.1667, 0.3499], ["H", 0.3333, 0.5, 0.3499], ["H", 0.5, 0.8333, 0.3499], ["H", 0.5, 0.3333, 0.3499], ["H", 0.6667, 0.6667, 0.3499], ["H", 0.8333, 0.0, 0.3499], ["H", 0.6667, 0.1667, 0.3499], ["H", 0.8333, 0.5, 0.3499], ["H", 0.0, 0.8333, 0.3499], ["H", 0.0, 0.3333, 0.3499], ["Si", 0.9983, 0.4967, 0.0015], ["Si", 0.172, 0.839, 0.001], ["Si", 0.008, 0.0026, 1.0], ["Si", 0.1629, 0.3318, 0.9986], ["Si", 0.3346, 0.667, 0.999], ["Si", 0.338, 0.1707, 0.0003], ["Si", 0.5, 0.5001, 0.9983], ["Si", 0.6723, 0.8333, 0.9992], ["Si", 0.5011, 0.0003, 0.0005], ["Si", 0.6699, 0.3434, 0.9997], ["Si", 0.8441, 0.6713, 0.0009], ["Si", 0.8332, 0.1667, 0.9987], ["C", 0.1684, 0.6676, 0.0134], ["C", 0.3375, 0.0031, 0.0148], ["C", 0.1701, 0.1705, 0.0139], ["C", 0.3328, 0.4995, 0.0126], ["C", 0.5036, 0.8331, 0.0133], ["C", 0.5022, 0.3378, 0.0142], ["C", 0.6702, 0.6664, 0.0127], ["C", 0.8363, 0.0011, 0.0128], ["C", 0.6683, 0.1705, 0.0128], ["C", 0.8364, 0.5031, 0.0152], ["C", 0.0055, 0.8372, 0.0152], ["C", 0.9986, 0.3304, 0.0143], ["Si", 0.1672, 0.6668, 0.0562], ["Si", 0.3341, 0.0007, 0.0567], ["Si", 0.1672, 0.1677, 0.0561], ["Si", 0.3333, 0.4996, 0.0556], ["Si", 0.5007, 0.8332, 0.0561], ["Si", 0.5001, 0.3343, 0.0562], ["Si", 0.667, 0.6665, 0.0559], ["Si", 0.8338, 0.0003, 0.0559], ["Si", 0.6672, 0.1678, 0.0558], ["Si", 0.8334, 0.5004, 0.0569], ["Si", 0.0011, 0.834, 0.0568], ["Si", 0.9996, 0.3324, 0.0564], ["C", 0.1667, 0.5, 0.0703], ["C", 0.3333, 0.8333, 0.0703], ["C", 0.1667, 1.0, 0.0703], ["C", 0.3333, 0.3333, 0.0703], ["C", 0.5, 0.6667, 0.0703], ["C", 0.5, 0.1667, 0.0703], ["C", 0.6667, 0.5, 0.0703], ["C", 0.8333, 0.8333, 0.0703], ["C", 0.6667, 1.0, 0.0703], ["C", 0.8333, 0.3333, 0.0703], ["C", 0.0, 0.6667, 0.0703], ["C", 0.0, 0.1667, 0.0703], ["Si", 0.1667, 0.5, 0.1127], ["Si", 0.3333, 0.8333, 0.1127], ["Si", 0.1667, 1.0, 0.1127], ["Si", 0.3333, 0.3333, 0.1127], ["Si", 0.5, 0.6667, 0.1127], ["Si", 0.5, 0.1667, 0.1127], ["Si", 0.6667, 0.5, 0.1127], ["Si", 0.8333, 0.8333, 0.1127], ["Si", 0.6667, 1.0, 0.1127], ["Si", 0.8333, 0.3333, 0.1127], ["Si", 0.0, 0.6667, 0.1127], ["Si", 0.0, 0.1667, 0.1127], ["C", 0.1667, 0.6667, 0.1268], ["C", 0.3333, 0.0, 0.1268], ["C", 0.1667, 0.1667, 0.1268], ["C", 0.3333, 0.5, 0.1268], ["C", 0.5, 0.8333, 0.1268], ["C", 0.5, 0.3333, 0.1268], ["C", 0.6667, 0.6667, 0.1268], ["C", 0.8333, 0.0, 0.1268], ["C", 0.6667, 0.1667, 0.1268], ["C", 0.8333, 0.5, 0.1268], ["C", 0.0, 0.8333, 0.1268], ["C", 0.0, 0.3333, 0.1268], ["Si", 0.1667, 0.6667, 0.1691], ["Si", 0.3333, 0.0, 0.1691], ["Si", 0.1667, 0.1667, 0.1691], ["Si", 0.3333, 0.5, 0.1691], ["Si", 0.5, 0.8333, 0.1691], ["Si", 0.5, 0.3333, 0.1691], ["Si", 0.6667, 0.6667, 0.1691], ["Si", 0.8333, 0.0, 0.1691], ["Si", 0.6667, 0.1667, 0.1691], ["Si", 0.8333, 0.5, 0.1691], ["Si", 0.0, 0.8333, 0.1691], ["Si", 0.0, 0.3333, 0.1691], ["C", 1.0, 0.5, 0.1831], ["C", 0.1667, 0.8333, 0.1831], ["C", 0.0, 0.0, 0.1831], ["C", 0.1667, 0.3333, 0.1831], ["C", 0.3333, 0.6667, 0.1831], ["C", 0.3333, 0.1667, 0.1831], ["C", 0.5, 0.5, 0.1831], ["C", 0.6667, 0.8333, 0.1831], ["C", 0.5, 1.0, 0.1831], ["C", 0.6667, 0.3333, 0.1831], ["C", 0.8333, 0.6667, 0.1831], ["C", 0.8333, 0.1667, 0.1831], ["Si", 1.0, 0.5, 0.2255], ["Si", 0.1667, 0.8333, 0.2255], ["Si", 0.0, 0.0, 0.2255], ["Si", 0.1667, 0.3333, 0.2255], ["Si", 0.3333, 0.6667, 0.2255], ["Si", 0.3333, 0.1667, 0.2255], ["Si", 0.5, 0.5, 0.2255], ["Si", 0.6667, 0.8333, 0.2255], ["Si", 0.5, 1.0, 0.2255], ["Si", 0.6667, 0.3333, 0.2255], ["Si", 0.8333, 0.6667, 0.2255], ["Si", 0.8333, 0.1667, 0.2255], ["C", 0.1667, 0.6667, 0.2396], ["C", 0.3333, 0.0, 0.2396], ["C", 0.1667, 0.1667, 0.2396], ["C", 0.3333, 0.5, 0.2396], ["C", 0.5, 0.8333, 0.2396], ["C", 0.5, 0.3333, 0.2396], ["C", 0.6667, 0.6667, 0.2396], ["C", 0.8333, 0.0, 0.2396], ["C", 0.6667, 0.1667, 0.2396], ["C", 0.8333, 0.5, 0.2396], ["C", 0.0, 0.8333, 0.2396], ["C", 0.0, 0.3333, 0.2396], ["H", 0.1667, 0.6667, 0.2635], ["H", 0.3333, 0.0, 0.2635], ["H", 0.1667, 0.1667, 0.2635], ["H", 0.3333, 0.5, 0.2635], ["H", 0.5, 0.8333, 0.2635], ["H", 0.5, 0.3333, 0.2635], ["H", 0.6667, 0.6667, 0.2635], ["H", 0.8333, 0.0, 0.2635], ["H", 0.6667, 0.1667, 0.2635], ["H", 0.8333, 0.5, 0.2635], ["H", 0.0, 0.8333, 0.2635], ["H", 0.0, 0.3333, 0.2635], ["O", 0.0429, 0.6317, 0.8514], ["O", 0.2423, 0.8319, 0.7966], ["Tb", 0.807, 0.9565, 0.683], ["O", 0.0229, 0.0022, 0.9639], ["Tb", 0.306, 0.8967, 0.7476], ["O", 0.7193, 0.4639, 0.824], ["Tb", 0.6266, 0.8073, 0.869], ["O", 0.3275, 0.6708, 0.6491], ["O", 0.8277, 0.1563, 0.6524], ["O", 0.7864, 0.8056, 0.9009], ["O", 0.6263, 0.0224, 0.7932], ["Tb", 0.1003, 0.1458, 0.7451], ["O", 0.4243, 0.8157, 0.8547], ["O", 0.1463, 0.3323, 0.9616], ["Tb", 0.8282, 0.4601, 0.8653], ["Tb", 0.006, 0.8214, 0.8755], ["O", 0.8528, 0.6706, 0.6506], ["Tb", 0.2337, 0.6063, 0.8694], ["O", 0.4998, 0.5084, 0.6515], ["Sc", 0.4851, 0.6748, 0.6707], ["O", 0.9252, 0.6535, 0.7752], ["O", 0.8699, 0.6121, 0.9029], ["Sc", 0.5692, 0.7273, 0.7354], ["O", 0.2793, 0.1777, 0.7125], ["O", 0.3989, 0.558, 0.7087], ["O", 0.3321, 0.1814, 0.6524], ["Sc", 0.6933, 0.5451, 0.6801], ["O", 0.4769, 0.6801, 0.9077], ["O", 0.2004, 0.8329, 0.9015], ["Sc", 0.9707, 0.3361, 0.9328], ["O", 0.5513, 0.368, 0.7034], ["Sc", 0.7614, 0.6515, 0.8039], ["Tb", 0.091, 0.3477, 0.8012], ["Sc", 0.0762, 0.6373, 0.805], ["O", 0.3878, 0.7268, 0.7551], ["O", 0.0802, 0.0187, 0.9052], ["Tb", 0.8868, 0.4642, 0.7427], ["O", 0.0785, 0.5362, 0.7097], ["Tb", 0.8841, 0.0027, 0.9293], ["Tb", 0.3921, 0.0017, 0.8705], ["O", 0.0683, 0.5015, 0.771], ["Tb", 0.315, 0.4797, 0.9296], ["O", 0.2444, 0.3671, 0.7665], ["O", 0.279, 0.0856, 0.7682], ["Sc", 0.5145, 0.8352, 0.938], ["O", 0.1786, 0.8504, 0.9643], ["O", 0.4985, 0.0842, 0.7294], ["Tb", 0.5964, 0.1858, 0.6833], ["Sc", 0.3274, 0.3438, 0.6848], ["Sc", 0.8964, 0.78, 0.7405], ["O", 0.1291, 0.5208, 0.9138], ["O", 0.9075, 0.1751, 0.7703], ["Sc", 0.0405, 0.6658, 0.682], ["O", 0.4988, 0.5052, 0.961], ["O", 0.1797, 0.3401, 0.6513], ["O", 0.9729, 0.9626, 0.7122], ["Tb", 0.7037, 0.6254, 0.9328], ["O", 0.23, 0.5716, 0.8206], ["O", 0.628, 0.7518, 0.8194], ["Tb", 0.4685, 0.2635, 0.7466], ["O", 0.9202, 0.8067, 0.8294], ["O", 0.6537, 0.8338, 0.6478], ["O", 0.8672, 0.6796, 0.9644], ["O", 0.6112, 0.174, 0.8534], ["Tb", 0.137, 0.9788, 0.8065], ["O", 0.8306, 0.1638, 0.9612], ["Tb", 0.0559, 0.6649, 0.9347], ["O", 0.9933, 0.0014, 0.6506], ["O", 0.5009, 0.9914, 0.9636], ["O", 0.6771, 0.7192, 0.6974], ["Tb", 0.0005, 0.3432, 0.6793], ["Sc", 0.2238, 0.5048, 0.7373], ["O", 0.504, 0.0119, 0.6517], ["O", 0.6346, 0.9945, 0.9059], ["O", 0.6791, 0.8306, 0.961], ["Sc", 0.7821, 0.1567, 0.8742], ["O", 0.0736, 0.1502, 0.8214], ["Sc", 0.7045, 0.1132, 0.7489], ["O", 0.1583, 0.8309, 0.6509], ["Tb", 0.4375, 0.7787, 0.8051], ["O", 0.678, 0.3625, 0.6507], ["O", 0.2703, 0.4093, 0.8808], ["O", 0.3419, 0.6711, 0.9619], ["Tb", 0.6062, 0.1848, 0.9343], ["O", 0.6727, 0.3643, 0.9636], ["O", 0.8612, 0.6064, 0.71], ["O", 0.8007, 0.3158, 0.9052], ["Tb", 0.1347, 0.1855, 0.87], ["O", 0.0032, 0.5102, 0.6499], ["O", 0.8862, 0.313, 0.8349], ["Tb", 0.8284, 0.9896, 0.8051], ["O", 0.9665, 0.1965, 0.9005], ["O", 0.8001, 0.2586, 0.7117], ["Sc", 0.2283, 0.02, 0.9343], ["O", 0.1429, 0.8326, 0.7142], ["O", 0.6934, 0.6847, 0.7614], ["Sc", 0.6956, 0.2464, 0.8124], ["O", 0.1365, 0.3139, 0.7104], ["O", 0.804, 0.0091, 0.8532], ["O", 0.9861, 0.4827, 0.9653], ["O", 0.215, 0.0236, 0.8525], ["O", 0.3441, 0.1703, 0.9643], ["O", 0.4147, 0.1279, 0.9094], ["Tb", 0.1577, 0.9986, 0.681], ["O", 0.6838, 0.298, 0.7682], ["O", 0.9642, 0.9387, 0.7729], ["O", 0.6715, 0.9397, 0.7242]]}, "structure_after_r2scan": {"lattice_angstrom": [[9.228, 5.328, 0.0], [-9.228, 5.328, 0.0], [0.0, 0.0, 44.672]], "sites_fractional": [["Si", 0.999, 0.5014, 0.6127], ["Si", 0.1648, 0.8325, 0.6137], ["Si", 0.9967, 0.0001, 0.6135], ["Si", 0.1691, 0.3338, 0.6141], ["Si", 0.3289, 0.6675, 0.6126], ["Si", 0.3323, 0.1682, 0.6149], ["Si", 0.4989, 0.4999, 0.6129], ["Si", 0.6622, 0.8327, 0.6113], ["Si", 0.4975, 0.9998, 0.615], ["Si", 0.669, 0.3388, 0.6138], ["Si", 0.8374, 0.6687, 0.6138], ["Si", 0.828, 0.1626, 0.6146], ["C", 0.1642, 0.6672, 0.5988], ["C", 0.3318, 0.001, 0.6006], ["C", 0.1658, 0.1666, 0.5999], ["C", 0.3331, 0.5009, 0.5994], ["C", 0.4965, 0.8343, 0.5988], ["C", 0.4991, 0.3337, 0.6001], ["C", 0.6672, 0.6661, 0.5997], ["C", 0.8308, 0.9998, 0.5992], ["C", 0.6653, 0.1684, 0.6005], ["C", 0.8339, 0.5017, 0.5988], ["C", 0.0001, 0.8355, 0.5994], ["C", 0.9988, 0.3316, 0.601], ["Si", 0.1662, 0.667, 0.5569], ["Si", 0.3329, 0.0002, 0.5578], ["Si", 0.1666, 0.1664, 0.5575], ["Si", 0.3333, 0.4999, 0.5571], ["Si", 0.499, 0.8338, 0.557], ["Si", 0.4995, 0.333, 0.5574], ["Si", 0.6669, 0.6661, 0.5572], ["Si", 0.833, 0.0002, 0.557], ["Si", 0.6664, 0.1669, 0.5577], ["Si", 0.8334, 0.5003, 0.557], ["Si", 0.0, 0.8336, 0.5572], ["Si", 0.9995, 0.3325, 0.5577], ["C", 0.1667, 0.5, 0.5431], ["C", 0.3333, 0.8333, 0.5431], ["C", 0.1667, 1.0, 0.5431], ["C", 0.3333, 0.3333, 0.5431], ["C", 0.5, 0.6667, 0.5431], ["C", 0.5, 0.1667, 0.5431], ["C", 0.6667, 0.5, 0.5431], ["C", 0.8333, 0.8333, 0.5431], ["C", 0.6667, 1.0, 0.5431], ["C", 0.8333, 0.3333, 0.5431], ["C", 0.0, 0.6667, 0.5431], ["C", 0.0, 0.1667, 0.5431], ["Si", 0.1667, 0.5, 0.5007], ["Si", 0.3333, 0.8333, 0.5007], ["Si", 0.1667, 1.0, 0.5007], ["Si", 0.3333, 0.3333, 0.5007], ["Si", 0.5, 0.6667, 0.5007], ["Si", 0.5, 0.1667, 0.5007], ["Si", 0.6667, 0.5, 0.5007], ["Si", 0.8333, 0.8333, 0.5007], ["Si", 0.6667, 1.0, 0.5007], ["Si", 0.8333, 0.3333, 0.5007], ["Si", 0.0, 0.6667, 0.5007], ["Si", 0.0, 0.1667, 0.5007], ["C", 0.1667, 0.6667, 0.4866], ["C", 0.3333, 0.0, 0.4866], ["C", 0.1667, 0.1667, 0.4866], ["C", 0.3333, 0.5, 0.4866], ["C", 0.5, 0.8333, 0.4866], ["C", 0.5, 0.3333, 0.4866], ["C", 0.6667, 0.6667, 0.4866], ["C", 0.8333, 0.0, 0.4866], ["C", 0.6667, 0.1667, 0.4866], ["C", 0.8333, 0.5, 0.4866], ["C", 0.0, 0.8333, 0.4866], ["C", 0.0, 0.3333, 0.4866], ["Si", 0.1667, 0.6667, 0.4444], ["Si", 0.3333, 0.0, 0.4444], ["Si", 0.1667, 0.1667, 0.4444], ["Si", 0.3333, 0.5, 0.4444], ["Si", 0.5, 0.8333, 0.4444], ["Si", 0.5, 0.3333, 0.4444], ["Si", 0.6667, 0.6667, 0.4444], ["Si", 0.8333, 0.0, 0.4444], ["Si", 0.6667, 0.1667, 0.4444], ["Si", 0.8333, 0.5, 0.4444], ["Si", 0.0, 0.8333, 0.4444], ["Si", 0.0, 0.3333, 0.4444], ["C", 1.0, 0.5, 0.4304], ["C", 0.1667, 0.8333, 0.4304], ["C", 0.0, 0.0, 0.4304], ["C", 0.1667, 0.3333, 0.4304], ["C", 0.3333, 0.6667, 0.4304], ["C", 0.3333, 0.1667, 0.4304], ["C", 0.5, 0.5, 0.4304], ["C", 0.6667, 0.8333, 0.4304], ["C", 0.5, 1.0, 0.4304], ["C", 0.6667, 0.3333, 0.4304], ["C", 0.8333, 0.6667, 0.4304], ["C", 0.8333, 0.1667, 0.4304], ["Si", 1.0, 0.5, 0.388], ["Si", 0.1667, 0.8333, 0.388], ["Si", 0.0, 0.0, 0.388], ["Si", 0.1667, 0.3333, 0.388], ["Si", 0.3333, 0.6667, 0.388], ["Si", 0.3333, 0.1667, 0.388], ["Si", 0.5, 0.5, 0.388], ["Si", 0.6667, 0.8333, 0.388], ["Si", 0.5, 1.0, 0.388], ["Si", 0.6667, 0.3333, 0.388], ["Si", 0.8333, 0.6667, 0.388], ["Si", 0.8333, 0.1667, 0.388], ["C", 0.1667, 0.6667, 0.3739], ["C", 0.3333, 0.0, 0.3739], ["C", 0.1667, 0.1667, 0.3739], ["C", 0.3333, 0.5, 0.3739], ["C", 0.5, 0.8333, 0.3739], ["C", 0.5, 0.3333, 0.3739], ["C", 0.6667, 0.6667, 0.3739], ["C", 0.8333, 0.0, 0.3739], ["C", 0.6667, 0.1667, 0.3739], ["C", 0.8333, 0.5, 0.3739], ["C", 0.0, 0.8333, 0.3739], ["C", 0.0, 0.3333, 0.3739], ["H", 0.1667, 0.6667, 0.3499], ["H", 0.3333, 0.0, 0.3499], ["H", 0.1667, 0.1667, 0.3499], ["H", 0.3333, 0.5, 0.3499], ["H", 0.5, 0.8333, 0.3499], ["H", 0.5, 0.3333, 0.3499], ["H", 0.6667, 0.6667, 0.3499], ["H", 0.8333, 0.0, 0.3499], ["H", 0.6667, 0.1667, 0.3499], ["H", 0.8333, 0.5, 0.3499], ["H", 0.0, 0.8333, 0.3499], ["H", 0.0, 0.3333, 0.3499], ["Si", 0.9962, 0.494, 0.0016], ["Si", 0.1696, 0.8355, 0.0008], ["Si", 0.0079, 0.0004, 0.0001], ["Si", 0.1609, 0.329, 0.9989], ["Si", 0.3324, 0.6639, 0.9989], ["Si", 0.3374, 0.168, 0.0002], ["Si", 0.4969, 0.4965, 0.9988], ["Si", 0.671, 0.831, 0.9995], ["Si", 0.4995, 0.9969, 0.0005], ["Si", 0.6682, 0.3413, 0.9997], ["Si", 0.8409, 0.6688, 0.0006], ["Si", 0.8315, 0.1642, 0.9989], ["C", 0.1667, 0.6651, 0.0133], ["C", 0.3358, 0.9999, 0.0146], ["C", 0.1699, 0.1685, 0.0139], ["C", 0.3307, 0.4973, 0.0128], ["C", 0.5021, 0.8304, 0.0133], ["C", 0.5007, 0.3351, 0.0143], ["C", 0.668, 0.664, 0.0128], ["C", 0.836, 0.9992, 0.0128], ["C", 0.6665, 0.1681, 0.0127], ["C", 0.8348, 0.5013, 0.0151], ["C", 0.0035, 0.8343, 0.015], ["C", 0.997, 0.3284, 0.0144], ["Si", 0.1667, 0.6664, 0.0561], ["Si", 0.3337, 0.0001, 0.0565], ["Si", 0.1674, 0.1674, 0.0561], ["Si", 0.3325, 0.499, 0.0557], ["Si", 0.5003, 0.8324, 0.0561], ["Si", 0.4999, 0.3338, 0.0563], ["Si", 0.6667, 0.6658, 0.0559], ["Si", 0.8338, 0.9999, 0.0558], ["Si", 0.6667, 0.1673, 0.0558], ["Si", 0.8332, 0.5001, 0.0567], ["Si", 0.0007, 0.8335, 0.0567], ["Si", 0.9992, 0.3318, 0.0564], ["C", 0.1667, 0.5, 0.0703], ["C", 0.3333, 0.8333, 0.0703], ["C", 0.1667, 1.0, 0.0703], ["C", 0.3333, 0.3333, 0.0703], ["C", 0.5, 0.6667, 0.0703], ["C", 0.5, 0.1667, 0.0703], ["C", 0.6667, 0.5, 0.0703], ["C", 0.8333, 0.8333, 0.0703], ["C", 0.6667, 1.0, 0.0703], ["C", 0.8333, 0.3333, 0.0703], ["C", 0.0, 0.6667, 0.0703], ["C", 0.0, 0.1667, 0.0703], ["Si", 0.1667, 0.5, 0.1127], ["Si", 0.3333, 0.8333, 0.1127], ["Si", 0.1667, 1.0, 0.1127], ["Si", 0.3333, 0.3333, 0.1127], ["Si", 0.5, 0.6667, 0.1127], ["Si", 0.5, 0.1667, 0.1127], ["Si", 0.6667, 0.5, 0.1127], ["Si", 0.8333, 0.8333, 0.1127], ["Si", 0.6667, 1.0, 0.1127], ["Si", 0.8333, 0.3333, 0.1127], ["Si", 0.0, 0.6667, 0.1127], ["Si", 0.0, 0.1667, 0.1127], ["C", 0.1667, 0.6667, 0.1268], ["C", 0.3333, 0.0, 0.1268], ["C", 0.1667, 0.1667, 0.1268], ["C", 0.3333, 0.5, 0.1268], ["C", 0.5, 0.8333, 0.1268], ["C", 0.5, 0.3333, 0.1268], ["C", 0.6667, 0.6667, 0.1268], ["C", 0.8333, 0.0, 0.1268], ["C", 0.6667, 0.1667, 0.1268], ["C", 0.8333, 0.5, 0.1268], ["C", 0.0, 0.8333, 0.1268], ["C", 0.0, 0.3333, 0.1268], ["Si", 0.1667, 0.6667, 0.1691], ["Si", 0.3333, 0.0, 0.1691], ["Si", 0.1667, 0.1667, 0.1691], ["Si", 0.3333, 0.5, 0.1691], ["Si", 0.5, 0.8333, 0.1691], ["Si", 0.5, 0.3333, 0.1691], ["Si", 0.6667, 0.6667, 0.1691], ["Si", 0.8333, 0.0, 0.1691], ["Si", 0.6667, 0.1667, 0.1691], ["Si", 0.8333, 0.5, 0.1691], ["Si", 0.0, 0.8333, 0.1691], ["Si", 0.0, 0.3333, 0.1691], ["C", 1.0, 0.5, 0.1831], ["C", 0.1667, 0.8333, 0.1831], ["C", 0.0, 0.0, 0.1831], ["C", 0.1667, 0.3333, 0.1831], ["C", 0.3333, 0.6667, 0.1831], ["C", 0.3333, 0.1667, 0.1831], ["C", 0.5, 0.5, 0.1831], ["C", 0.6667, 0.8333, 0.1831], ["C", 0.5, 1.0, 0.1831], ["C", 0.6667, 0.3333, 0.1831], ["C", 0.8333, 0.6667, 0.1831], ["C", 0.8333, 0.1667, 0.1831], ["Si", 1.0, 0.5, 0.2255], ["Si", 0.1667, 0.8333, 0.2255], ["Si", 0.0, 0.0, 0.2255], ["Si", 0.1667, 0.3333, 0.2255], ["Si", 0.3333, 0.6667, 0.2255], ["Si", 0.3333, 0.1667, 0.2255], ["Si", 0.5, 0.5, 0.2255], ["Si", 0.6667, 0.8333, 0.2255], ["Si", 0.5, 1.0, 0.2255], ["Si", 0.6667, 0.3333, 0.2255], ["Si", 0.8333, 0.6667, 0.2255], ["Si", 0.8333, 0.1667, 0.2255], ["C", 0.1667, 0.6667, 0.2396], ["C", 0.3333, 0.0, 0.2396], ["C", 0.1667, 0.1667, 0.2396], ["C", 0.3333, 0.5, 0.2396], ["C", 0.5, 0.8333, 0.2396], ["C", 0.5, 0.3333, 0.2396], ["C", 0.6667, 0.6667, 0.2396], ["C", 0.8333, 0.0, 0.2396], ["C", 0.6667, 0.1667, 0.2396], ["C", 0.8333, 0.5, 0.2396], ["C", 0.0, 0.8333, 0.2396], ["C", 0.0, 0.3333, 0.2396], ["H", 0.1667, 0.6667, 0.2635], ["H", 0.3333, 0.0, 0.2635], ["H", 0.1667, 0.1667, 0.2635], ["H", 0.3333, 0.5, 0.2635], ["H", 0.5, 0.8333, 0.2635], ["H", 0.5, 0.3333, 0.2635], ["H", 0.6667, 0.6667, 0.2635], ["H", 0.8333, 0.0, 0.2635], ["H", 0.6667, 0.1667, 0.2635], ["H", 0.8333, 0.5, 0.2635], ["H", 0.0, 0.8333, 0.2635], ["H", 0.0, 0.3333, 0.2635], ["O", 0.0298, 0.6202, 0.85], ["O", 0.237, 0.8198, 0.7965], ["Tb", 0.8004, 0.9526, 0.6829], ["O", 0.0271, 0.0007, 0.964], ["Tb", 0.2991, 0.883, 0.7469], ["O", 0.7079, 0.4496, 0.8226], ["Tb", 0.6222, 0.7967, 0.8693], ["O", 0.3246, 0.6649, 0.649], ["O", 0.8206, 0.1508, 0.652], ["O", 0.7901, 0.8051, 0.9007], ["O", 0.6181, 0.0107, 0.7932], ["Tb", 0.0951, 0.1338, 0.745], ["O", 0.4151, 0.7995, 0.8554], ["O", 0.1411, 0.3252, 0.9619], ["Tb", 0.815, 0.4478, 0.8645], ["Tb", 0.9934, 0.8135, 0.8755], ["O", 0.8491, 0.6668, 0.6505], ["Tb", 0.2165, 0.5949, 0.8687], ["O", 0.498, 0.5037, 0.6512], ["Sc", 0.4806, 0.667, 0.6705], ["O", 0.9228, 0.6453, 0.7747], ["O", 0.856, 0.6005, 0.9021], ["Sc", 0.5623, 0.7124, 0.7351], ["O", 0.2758, 0.1696, 0.7123], ["O", 0.3931, 0.5458, 0.7081], ["O", 0.3305, 0.1759, 0.6521], ["Sc", 0.6884, 0.5363, 0.6791], ["O", 0.4956, 0.668, 0.9105], ["O", 0.1892, 0.82, 0.9003], ["Sc", 0.9611, 0.3293, 0.9331], ["O", 0.5461, 0.3593, 0.703], ["Sc", 0.7532, 0.6389, 0.8027], ["Tb", 0.0845, 0.3356, 0.8009], ["Sc", 0.0691, 0.6242, 0.804], ["O", 0.3805, 0.7121, 0.7548], ["O", 0.0766, 0.0152, 0.9053], ["Tb", 0.8799, 0.4519, 0.7418], ["O", 0.0753, 0.5284, 0.7092], ["Tb", 0.8818, 0.9979, 0.9305], ["Tb", 0.3803, 0.9887, 0.8703], ["O", 0.0619, 0.4891, 0.7701], ["Tb", 0.3067, 0.4717, 0.9298], ["O", 0.2403, 0.3564, 0.7663], ["O", 0.2689, 0.0694, 0.7672], ["Sc", 0.5115, 0.8266, 0.9385], ["O", 0.1754, 0.8436, 0.9639], ["O", 0.4918, 0.0732, 0.7289], ["Tb", 0.5928, 0.1778, 0.6825], ["Sc", 0.3245, 0.3356, 0.6842], ["Sc", 0.8887, 0.768, 0.7389], ["O", 0.1214, 0.5138, 0.9141], ["O", 0.9, 0.1653, 0.7701], ["Sc", 0.0362, 0.6587, 0.6812], ["O", 0.4903, 0.4977, 0.9617], ["O", 0.1796, 0.3361, 0.651], ["O", 0.966, 0.9515, 0.7116], ["Tb", 0.6898, 0.6191, 0.9326], ["O", 0.2201, 0.5605, 0.82], ["O", 0.6213, 0.7409, 0.8187], ["Tb", 0.4623, 0.2526, 0.7464], ["O", 0.9068, 0.7956, 0.8289], ["O", 0.6491, 0.826, 0.6478], ["O", 0.8605, 0.6777, 0.9639], ["O", 0.6027, 0.1628, 0.8529], ["Tb", 0.1254, 0.9606, 0.8058], ["O", 0.8262, 0.1583, 0.9613], ["Tb", 0.0428, 0.657, 0.9347], ["O", 0.9886, 0.9987, 0.6503], ["O", 0.4998, 0.9847, 0.9635], ["O", 0.6729, 0.7113, 0.6974], ["Tb", 0.9983, 0.336, 0.6781], ["Sc", 0.2179, 0.4928, 0.7368], ["O", 0.4987, 0.0037, 0.6513], ["O", 0.6237, 0.9815, 0.905], ["O", 0.6773, 0.8275, 0.9614], ["Sc", 0.7709, 0.1442, 0.8748], ["O", 0.0652, 0.1346, 0.8201], ["Sc", 0.6981, 0.1021, 0.7486], ["O", 0.156, 0.825, 0.6505], ["Tb", 0.4304, 0.7667, 0.8049], ["O", 0.6755, 0.3579, 0.6505], ["O", 0.2589, 0.4028, 0.8801], ["O", 0.3377, 0.6657, 0.9617], ["Tb", 0.5952, 0.179, 0.9349], ["O", 0.6708, 0.3619, 0.9636], ["O", 0.8552, 0.5947, 0.7091], ["O", 0.7903, 0.3051, 0.905], ["Tb", 0.1223, 0.1758, 0.8693], ["O", 0.0005, 0.5057, 0.6495], ["O", 0.8792, 0.3012, 0.8346], ["Tb", 0.8208, 0.9768, 0.8049], ["O", 0.9582, 0.1897, 0.9006], ["O", 0.7957, 0.2445, 0.7114], ["Sc", 0.221, 0.0146, 0.9351], ["O", 0.1338, 0.8229, 0.7138], ["O", 0.6856, 0.6654, 0.7603], ["Sc", 0.6889, 0.2317, 0.812], ["O", 0.1308, 0.303, 0.7102], ["O", 0.8008, 0.0009, 0.8534], ["O", 0.982, 0.4773, 0.9654], ["O", 0.2034, 0.0112, 0.852], ["O", 0.3476, 0.1659, 0.964], ["O", 0.4041, 0.118, 0.9088], ["Tb", 0.1521, 0.9915, 0.6801], ["O", 0.6779, 0.2845, 0.7676], ["O", 0.9521, 0.9235, 0.7721], ["O", 0.6631, 0.9258, 0.7251]]}, "definitions": "The barrier for holes is the channel's valence edge less the insulator's, and that for electrons is the insulator's conduction edge less the channel's. By our own rule, the glass's valence edge passes over one filled level for every 20 anions, which in oxides usually puts it 0.2 to 0.7 eV under the highest, and with nitrogen can put it further. Its conduction edge passes over up to as many empty levels that are spread over fewer than ten atoms.", "run_times": ["r²SCAN and HSE06 on the channel's crystal in our DFT code (8 atoms): 8 s on 16 vCPUs (Intel Xeon).", "melt, quench and vibrations of the glass with PET-MAD, 6 runs (100 atoms): 1,841 to 5,750 s each on 4 vCPUs (AMD EPYC).", "r²SCAN relaxation of the glass in our DFT code, 6 runs (100 atoms): 122 to 673 s each on 16 vCPUs (AMD EPYC, Intel Xeon).", "levels of the glass in our DFT code, once with HSE06 and twice with dielectric-dependent PBE0, 6 runs (100 atoms): 209 to 408 s each on 16 vCPUs (AMD EPYC, Intel Xeon).", "melt and quench of the insulator on the channel with PET-MAD, 10 runs (275 atoms): 703 to 1,773 s each on 16 vCPUs (AMD EPYC, Intel Xeon).", "r²SCAN relaxation of the stack in our DFT code, 10 runs (371 atoms): 225 to 680 s each on 16 vCPUs (AMD EPYC, Intel Xeon)."]}